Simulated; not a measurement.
{"formula": "La2Pt3Ga4Al", "space_group": "P-4m2", "property": "relaxed structure and formation energy", "method": {"name": "r²SCAN", "program": "our DFT code", "known_error": "On alloys and other crystals with few anions or none in our tests, it missed measured formation enthalpies by 0.05 eV per atom and volumes by 1.5% on average. Its competing phases and elements may have used any of our builds. Put on one zero, their energies agreed within 0.13 meV per atom in nine of ten, but about one magnetic run in fifty ended in another state."}, "notes": ["A learned potential took the relaxation's first steps, and DFT finished it. No distortion of lower symmetry was looked for, except any that an order of spins or orbitals brings, so the crystal may be unstable against one.", "The values with spin–orbit coupling rest on a further run, with no atom moved. All the others leave it out. In our tests on six compounds, our DFT code and VASP differed by 0.01 eV per atom on average in the coupling's effect on the formation energy.", "The hull is built from a list of measured and predicted phases of these elements, in the same method. Most of those were relaxed by a learned potential and then loosely by DFT, which in a few left the potential's cell as it was.", "In our tests the cohesive energies of 22 transition metals missed by 0.4 eV per atom on average, and a compound carries its elements' errors in proportion.", "The states at the Fermi level are averaged over about 0.1 eV.", "A label such as Pt1 counts that element's sites, in the structure's order.", "The formation energy is relative to double hcp La, fcc Pt, α-Ga and fcc Al.", "Our list of phases has no other structure of this formula, so none was compared."], "structure": {"cell": {"a": 4.287, "c": 10.708}, "sites": [["La", "2g", 0, 0.5, 0.2557], ["Pt", "1a", 0, 0, 0], ["Pt", "2g", 0, 0.5, 0.6284], ["Ga", "1c", 0.5, 0.5, 0.5], ["Ga", "1d", 0, 0, 0.5], ["Ga", "2g", 0, 0.5, 0.8627], ["Al", "1b", 0.5, 0.5, 0]], "relaxed_in": "r²SCAN", "before_relaxation": {"source": "a calculated one from the Alexandria database", "space_group": "P-4m2", "cell": {"a": 4.313, "c": 10.762}, "sites": [["La", "2g", 0, 0.5, 0.2547], ["Pt", "1a", 0, 0, 0], ["Pt", "2g", 0, 0.5, 0.6293], ["Ga", "1c", 0.5, 0.5, 0.5], ["Ga", "1d", 0, 0, 0.5], ["Ga", "2g", 0, 0.5, 0.8625], ["Al", "1b", 0.5, 0.5, 0]]}}, "values": {"formation_energy_eV_per_atom": -0.993, "energy_above_hull_meV_per_atom": 51, "cohesive_energy_eV_per_atom": 4.98, "band_gap_eV": 0.0, "states_at_fermi_level_per_eV_per_atom": 0.55, "unenhanced_sommerfeld_coefficient_mJ_per_K2_per_mol_of_atoms": 1.3, "density_g_per_cm3": 9.86, "volume_Å3_per_atom": 19.68, "magnetic_order": "none", "formation_energy_with_spin_orbit_eV_per_atom": -0.983, "band_gap_with_spin_orbit_eV": 0.0, "states_at_fermi_level_with_spin_orbit_per_eV_per_atom": 0.56, "dimensions_of_bonding": 3, "is_polar": false, "nearest_neighbours_Å": {"Pt–Ga": 2.51, "Ga–Al": 2.6, "La–Pt": 3.28}, "neighbours": {"La": "6 Pt (4 at 3.28 and 2 at 3.48 Å), 8 Ga (4 at 3.29 and 4 at 3.38 Å) and 2 Al at 3.48 Å", "Pt1": "4 Ga at 2.60 Å, 4 Al at 3.03 Å and 4 La at 3.48 Å [distorted cuboctahedron]", "Pt2": "5 Ga (1 at 2.51 and 4 at 2.55 Å) and 4 La at 3.28 Å", "Ga1 and Ga2": "4 Pt at 2.55 Å, 4 Ga at 3.03 Å and 4 La at 3.38 Å [distorted cuboctahedron]", "Ga3": "3 Pt (1 at 2.51 and 2 at 2.60 Å), 2 Al at 2.60 Å and 4 La at 3.29 Å", "Al": "4 Ga at 2.60 Å, 4 Pt at 3.03 Å and 4 La at 3.48 Å [distorted cuboctahedron]"}, "lowest_mixture_of_other_formulas": [{"formula": "La2Pt3Ga5", "space_group": "Ibam", "share_of_atoms": 0.571, "formation_energy_eV_per_atom": -1.019, "structure_is_from": "Alexandria"}, {"formula": "LaPtGa2", "space_group": "Cmcm", "share_of_atoms": 0.229, "formation_energy_eV_per_atom": -1.013, "structure_is_by_analogy": true}, {"formula": "LaPt3Al5", "space_group": "Pnma", "share_of_atoms": 0.129, "formation_energy_eV_per_atom": -1.117, "structure_is_by_analogy": true}, {"formula": "LaPt2Al2", "space_group": "I4/mmm", "share_of_atoms": 0.071, "formation_energy_eV_per_atom": -1.206, "structure_is_from": "Alexandria"}], "energy_above_that_mixture_meV_per_atom": 51}, "notes_on_the_results": {"notes": ["No lower state came from starting with parallel or opposed spins."]}, "run_times": {"relaxation_and_ground_state": ["The learned potential PET-MAD, first guess at the structure, which DFT may not use (10 atoms): 17 s on 4 vCPUs (AMD EPYC).", "Our DFT code, r²SCAN single point, 8 runs (10 atoms): from 11 s (196 k-points, light settings) to 29 s (192 k-points, spin-polarised, light settings) on 4 vCPUs (AMD EPYC), summing to 2.7 min.", "Our DFT code, r²SCAN single point, 4 runs (20 atoms, spin-polarised, light settings): from 17 s (98 k-points) to 24 s (96 k-points) on 16 vCPUs (AMD EPYC), summing to 79 s.", "Our DFT code, r²SCAN relaxation (10 atoms, 196 k-points, 5 steps): 30 s on 4 vCPUs (AMD EPYC).", "Our DFT code, r²SCAN single point with band energies (10 atoms, 256 k-points, bands at 130 k-points): 13 s on 16 vCPUs (AMD EPYC).", "Our DFT code, r²SCAN single point with density of states (10 atoms, 147 k-points, 1,176-point k-mesh for the density of states): 15 s on 16 vCPUs (AMD EPYC).", "Our DFT code, r²SCAN+SOC single point with density of states (10 atoms, 147 k-points, 1,176-point k-mesh for the density of states): 33 s on 16 vCPUs (AMD EPYC).", "Together these used 51 vCPU-minutes."]}}